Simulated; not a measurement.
{"formula": "RbInUBr6", "space_group": "P-31c", "property": "electric field gradients and quadrupole couplings", "method": {"name": "r²SCAN+U (U = 1 eV on uranium)", "program": "dft", "known_error": "In our tests on 74 crystals, none a known magnet or with a U, 83 quadrupole couplings lay typically 10% from the measured ones, but small ones can be far off, and in four salts with nearly degenerate d orbitals Fe's Mössbauer splittings were mostly 1.6 to 3 times too large."}, "notes": ["The gradients are for atoms at rest. Vzz is the tensor's principal value of largest size. A coupling is the size of eQVzz/h, for the isotope's tabulated quadrupole moment Q (Stone, IAEA, INDC(NDS)-0833, 2021).", "Spin–orbit coupling is left out, which can move the gradients at and beside In and U. In our tests it moved some heavy elements' by next to nothing, and Bi's in Bi₂Se₃ by over half.", "The gradients are those of the magnetic state, whose order, uneven filling of the orbitals or slight distortion can give a site a gradient or an asymmetry that the structure's symmetry forbids. Where it makes a site's atoms differ, the largest is given. An NQR line leaves out the hyperfine field of that order, which would split it.", "The remaining notes are on the crystal's structure and ground state.", "The ground state's moments on uranium are the spins alone, without the orbital moments that spin–orbit coupling brings. The real moments on uranium, and their order, may be quite different, or they may vanish.", "In our tests on UO₂, CeO₂ and CeF₃, the gap in r²SCAN+U was about 1 to 3 eV too narrow (against the measured gaps in Chen and Kaltsoyannis, J. Phys. Chem. C 126, 11426, 2022; Lukens et al., Chemical Science, 2023; and Itoh et al., Journal of Luminescence, 2009).", "With spin–orbit coupling a gap in r²SCAN+U is usually too narrow, so it needn't be nearer the real one than the gap without.", "r²SCAN+U can choose the wrong magnetic order, or give one to a crystal that really has none."], "caution": "Some of these results are doubtful; see the notes after them.", "values": {"sites": {"Rb": {"Vzz_1e21_V_per_m2": 1.01, "asymmetry": 0.0, "isotope": "87Rb", "quadrupole_coupling_size_MHz": 3.27, "highest_NQR_line_MHz": 1.63}, "In": {"Vzz_1e21_V_per_m2": 1.6, "asymmetry": 0.0, "isotope": "115In", "quadrupole_coupling_size_MHz": 29.9, "highest_NQR_line_MHz": 4.98}, "U": {"Vzz_1e21_V_per_m2": null}, "Br": {"Vzz_1e21_V_per_m2": 8.47, "asymmetry": 0.89, "Vzz_axis": "at 12° to its shortest bond (to U)", "isotope": "79Br", "quadrupole_coupling_size_MHz": 63.2, "highest_NQR_line_MHz": 35.6}}}, "structure": {"cell": {"a": 8.071, "c": 13.545}, "sites": [["Rb", "2b", 0, 0, 0], ["In", "2c", "1/3", "2/3", 0.25], ["U", "2d", "2/3", "1/3", 0.25], ["Br", "12i", 0.0442, 0.3901, 0.6309]], "relaxed_in": "r²SCAN+U (U = 1 eV on uranium)", "starting_structure": "a calculated one from the Alexandria database"}, "ground_state": {"method": "r²SCAN+U", "program": "dft", "energy_above_hull_meV_per_atom": 65, "magnetic_order": "ferromagnetic", "kind_of_order_is_decided_in_this_method": false}, "notes_on_the_results": {"notes": ["In 10²¹ V/m², Vzz comes out as +9.4 (asymmetry 0.00) at U. That isn't given as a value, since the f shell may be partly filled, and this calculation can't be relied on for which of its orbitals are filled.", "By Löwdin's projections, Br's p orbital along the axis of Vzz holds 1.72 electrons, and the two across it 1.83 each on average. These counts move charge from anions to cations, so they compare only between sites with like neighbours, and to about 0.03 electron. In our tests an imbalance of under 0.2 electron followed the gradient poorly.", "Where the asymmetry is near 1, Vzz's sign and axis say little.", "The remaining notes are on the crystal's structure and ground state.", "The magnetic order is undecided, since the lowest states are too close to rank with confidence. The spins lie 8.1 Å or more apart and hardly couple, so they would be paramagnetic at all but the lowest temperatures.", "The electrons with a U may settle in several states, and this is the lowest that a search found in this cell."]}, "run_times": {"this_property": ["r²SCAN+U single point with electric field gradients (18 atoms, 75 k-points, spin-polarised): 29 s on 16 vCPUs (Intel Xeon).", "r²SCAN+U single point (18 atoms, 75 k-points, spin-polarised): 64 s on 16 vCPUs (Intel Xeon).", "Together these used 25 vCPU-minutes."]}}